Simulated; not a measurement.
{"formula": "Tl2NiFeF6", "space_group": "I4/mmm", "property": "magnetic ordering temperature, exchange couplings and magnons", "method": {"name": "r²SCAN+U (U = 2.4 eV on Ni and 2.5 eV on Fe) fit to collinear orders' energies, with a classical Monte Carlo", "program": "The DFT code and UppASD 6.0.2", "known_error": "On oxides and fluorides with a U it was mostly too low, and came within a quarter of the measured ordering temperature for 7 of 9 in our first test but only 1 of 11 in a second, where it gave 0.1 to 2 times the measured one, and it was far too high for a ferromagnetic iodide."}, "notes": ["The couplings are from the energies of collinear orders, with the relaxed crystal held. 14 runs were made, in cells of up to 20 atoms. The k-meshes have 32 to 75 points.", "In a ferrimagnet the Curie–Weiss temperature describes only the susceptibility far above the transition, and says little about the transition itself.", "The magnons are from linear spin-wave theory without anisotropy.", "The Curie–Weiss temperature is much rougher than an ordering temperature, and can have the wrong sign where couplings compete.", "A coupling's neighbours are the number of such pairs that an atom of its first site has, on average.", "With a U the couplings and magnons may still be too strong. Classical spins order too low, which can hide that in the temperature.", "The values leave out spin–orbit coupling.", "The remaining notes are on the crystal's structure and ground state.", "In our tests on five chlorides and bromides, the gap in r²SCAN with a U was up to 1.5 eV too narrow. We have tested no fluoride, whose gap may be several eV too narrow.", "r²SCAN+U can choose the wrong magnetic order, or give one to a crystal that really has none."], "structure": {"cell": {"a": 5.896, "c": 8.134}, "sites": [["Tl", "4d", 0, 0.5, 0.25], ["Ni", "2a", 0, 0, 0], ["Fe", "2b", 0, 0, 0.5], ["F", "4e", 0, 0, 0.2521], ["F", "8h", 0.2431, 0.2431, 0]], "relaxed_in": "r²SCAN+U (U = 2.4 eV on Ni and 2.5 eV on Fe)", "starting_structure": "a calculated one from the Alexandria database"}, "values": {"curie_temperature_K": 127, "mean_field_temperature_K": 178, "curie_weiss_temperature_K": -154, "model_keeps_the_order": true, "magnon_bandwidth_meV": 46, "spin_wave_stiffness_meV_Å2": 251, "exchange_stiffness_pJ_per_m": 1.4, "mean_spins_with_what_they_induce_μB": {"Ni": 2.0, "Fe": 4.0}, "chief_couplings": [{"pair": "Ni–Fe", "distance_Å": 4.07, "neighbours": 2, "spins": "opposed", "J_meV": -8.3}, {"pair": "Ni–Fe", "distance_Å": 4.17, "neighbours": 4, "spins": "opposed", "J_meV": -7.8}, {"pair": "Ni–Ni", "distance_Å": 5.82, "neighbours": 8, "spins": "parallel", "J_meV": -0.17}, {"pair": "Ni–Ni", "distance_Å": 5.9, "neighbours": 4, "spins": "parallel", "J_meV": -0.18}, {"pair": "Fe–Fe", "distance_Å": 5.82, "neighbours": 8, "spins": "parallel", "J_meV": -0.12}, {"pair": "Fe–Fe", "distance_Å": 5.9, "neighbours": 4, "spins": "parallel", "J_meV": -0.1}]}, "ground_state": {"method": "r²SCAN+U", "program": "dft", "energy_above_hull_meV_per_atom": 0, "magnetic_order": "ferrimagnetic"}, "notes_on_the_results": {"notes": ["They are fitted to E = −Σ J e·e over pairs of unit vectors, so a positive J favours parallel spins. There are 7 couplings, out to 7.2 Å, which take in those of longer bonds. Of the couplings, 1 is too small to tell from none, and taken as none. The fit misses the energies by 0.06 meV per spin, where those energies span 48 meV per spin.", "All of one atom's couplings add up to: Ni +45.7, Fe +46.4 meV. In such a sum each counts as positive where it favours this order. In the model, parallel spins lie 48 meV per spin above this order, with the structure held.", "In the model this order is stable against every small turn, so no spiral, canting or other order lies lower.", "With the same couplings, quantum spins that all had one S would have mean-field and Curie–Weiss temperatures (S + 1)/S times as large as these classical ones. But the model's moments differ in size, and if the real spins do too, no such factor holds."]}, "run_times": {"this_property": ["r²SCAN+U single point, 14 runs (spin-polarised): from 5 s (10 atoms, 75 k-points) to 16 s (20 atoms, 32 k-points) on 4 vCPUs (AMD EPYC), summing to 2.3 min.", "UppASD, classical Heisenberg Monte Carlo temperature scan with the model's ground state and spin waves (2 spins and 18 couplings per cell, supercells of some thousands of spins): 22 s on 16 vCPUs (AMD EPYC).", "Together these used 15 vCPU-minutes."]}}